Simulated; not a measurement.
{"formula": "Y2Si2O7", "space_group": "P2_1/m", "property": "large polarons", "method": {"name": "r²SCAN, by Fröhlich's model and Feynman's solution of it, from the band masses, the Born charges and the vibrations at Γ", "program": "dft", "known_error": "In our tests on six simple semiconductors and halides, the electrons' coupling lay within 20% of the value that follows from measurements in five (listed by Devreese, arXiv:cond-mat/0004497) and was half of it in CuCl (whose measured phonon we took from memory), and holes, edges of d or f bands and compounds of Pb, Bi or Po weren't tested."}, "notes": ["Masses are in electron masses, at the polar phonons' energy from each band edge, and α is the Fröhlich coupling. The model leaves out short-range forces, which can trap a carrier whatever its α.", "Here k is in the reciprocal vectors of the cell that is given.", "The remaining notes are on the crystal's structure and ground state.", "A real form can lie above another if it is made at high pressure or temperature. DFT can also misrank two forms, as r²SCAN puts rutile above anatase, and hcp Co above bcc.", "The gap in r²SCAN is typically 20 to 30% too narrow, by our tests."], "caution": "Some of these results are doubtful; see the notes after them.", "structure": {"cell": {"a": 5.038, "b": 8.074, "c": 7.342, "beta": 108.82}, "sites": [["Y", "4f", 0.2296, 0.008, 0.2521], ["Si", "2e", 0.1532, 0.25, 0.5731], ["Si", "2e", 0.7131, 0.25, 0.1325], ["O", "2e", 0.428, 0.25, 0.1856], ["O", "2e", 0.9287, 0.25, 0.6871], ["O", "2e", 0.9897, 0.25, 0.3354], ["O", "4f", 0.2173, 0.5847, 0.9664], ["O", "4f", 0.3304, 0.0805, 0.5934]], "relaxed_in": "r²SCAN", "starting_structure": "a calculated one from the Materials Project"}, "values": {"electron_frohlich_coupling": 2.19, "electron_polaron_binding_meV": 157, "electron_polaron_mass_m_e": 0.76, "hole_frohlich_coupling": 7.72, "hole_polaron_binding_meV": null, "hole_polaron_mass_m_e": null, "mean_longitudinal_polar_phonon_meV": 70}, "ground_state": {"method": "r²SCAN", "program": "dft", "energy_above_hull_meV_per_atom": 6, "magnetic_order": "none"}, "notes_on_the_results": {"notes": ["ε∞ is 3.10 and ε₀ is 9.31, and 1/ε∞ − 1/ε₀, as a mean over directions, is 0.215. The longitudinal polar modes that screen most lie between 39 and 134 meV. One mean stands for them only roughly.", "Electrons, at Γ: the conductivity mass is 0.50, and α uses ⟨√m⟩² = 0.50. Summed over the polar modes, α is 2.19, and with a mean phonon of 70 meV the length √(ħ/2mω) is 10.5 Å. The polaron is bound by 157 meV, and its mass is 0.76.", "Holes, at the zone-boundary point k = (0.5, 0, 0): the conductivity mass is 5.0, and α uses ⟨√m⟩² = 6.2. Summed over the polar modes, α is 7.72, and with a mean phonon of 70 meV the length √(ħ/2mω) is 3.0 Å. The polaron is bound by 644 meV, and its mass is 380. With the band's anisotropy, the coupling is taken to add to the polaron's mass as α = 9.31 would in a round band. By direction and band, the masses run from about 2.6 to 19 or more, so one mass stands for them only roughly. The polaron's binding and mass count as no value, since so strongly coupled a carrier may well trap itself and hop, which a large polaron's model doesn't describe.", "The remaining notes are on the crystal's structure and ground state.", "The crystal lies 6 meV per atom above another structure of this formula, a measured one (COD 2013549) in space group C2/m."]}, "run_times": {"this_property": ["r²SCAN DFPT Γ-point phonons, permittivity and Born charges with their ground state (22 atoms, 36 k-points, 96-point k-mesh for the field's response in a reduced basis): 7.4 min on 16 vCPUs (Intel Xeon).", "r²SCAN single point with band energies, 2 runs (22 atoms, 36 k-points, bands at 105 k-points): 6 to 7 s each on 16 vCPUs (AMD EPYC).", "Together these used 2.0 vCPU-hours."]}}